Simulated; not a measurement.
{"material": "amorphous SiO₂/largely crystalline HfO₂ with an oxide layer of 75% Yb and 25% Sr", "family": "dipole layers between amorphous silica and largely crystalline hafnia", "design": {"dopant": "Yb", "codopant": "Sr", "share": 25}, "added_cations_1e14_per_cm2": {"Sr": 1.81, "Yb": 5.44}, "method": "Learned potentials made this structure. NEP89 quenched the two films, and PET-MAD relaxed them, and then, with every mass set to 25 u, melted the middle of the stack at 5000 K, held it at 3200 K for 4.5 ps, cooled it to 1400 K in 9 ps and then to 100 K, and relaxed it. r²SCAN in VASP at 420 eV (PAW, Γ point, dipole correction) then relaxed it for up to 12 steps, towards 0.12 eV/Å. Atoms tagged 0 stayed where the potentials put them, and those tagged 2 moved as one body. A threshold shift is the vacuum step of a blank, which is the same stack with a layer of HfO₂, less this stack's. The learned potential is poor for open 4f shells, so it melted Lu in place of Yb, and only the DFT relaxation tells the two apart. There Yb is trivalent, with its 4f electrons held in the core, so their levels are left out of the gap. Our DFT code has no PAW file of Eu, Gd or Yb with 4f in the core, so VASP calculated these cells. The undoped ones are our DFT code's.", "check_against_measurements": "This method missed its check: for six elements, differences between mean shifts were 0.32 V off, where 0.25 was allowed and predicting no change gives 0.44. That supports a large change's direction, and not its size. The other quantities are unchecked. Measured with Sr alone, in other stacks: the most negative of five caps of unknown dose (Kirsch et al., Applied Physics Letters, 2008), whose shifts were 0.25 to 0.6 V in size (Sivasubramani et al., VLSI Symposium 2007). No measured shift was compared for Yb.", "limits": "There is no silicon channel, gate metal or fixed charge, and the layer was put at the interface by hand. The potentials have no explicit long-range electrostatics. PET-MAD's energies favour large dipoles more than r²SCAN's do, so it probably exaggerates differences between layers. The slab's free faces can set its gap. The melt's height is fixed by an assumed volume for each oxide, which the added thickness mostly repeats.", "note": "This is one small glass. Its step scatters from glass to glass by 0.6 to 1.2 V, depending on the layer, so only the mean of many is a prediction. A state's shares are of its weight inside VASP's PAW spheres, and another division would give other shares.", "zero_of_the_shifts": "The blank only adds HfO₂ to HfO₂, which should shift nothing, yet its vacuum step lies 0.26 ± 0.05 V from that of the stack with no layer, for an unknown cause. So the zero of these shifts is unsure by about that much, and those from the blank were mostly more negative than the measured ones.", "threshold_shift_of_all_cells_V": {"mean": -0.468, "standard_error": 0.078, "cells": 127, "mean_from_the_stack_with_no_layer": -0.205}, "r2SCAN": {"vacuum_step_hafnia_less_silica_eV": -2.335, "slab_gap_eV": 3.054, "highest_filled_state_shares": {"O": 0.98, "Si": 0.01, "Hf": 0.0, "Yb": 0.0, "Sr": 0.01}, "lowest_empty_state_shares": {"O": 0.13, "Si": 0.0, "Hf": 0.87, "Yb": 0.0, "Sr": 0.0}, "threshold_shift_V": 0.645, "largest_force_left_eV_per_angstrom": 0.206, "dopants": {"Sr": {"effective_coordination_number": 5.17, "oxygen_bond_angstrom": 2.585, "share_of_its_oxygens_on_Si": 0.77, "share_of_its_oxygens_on_Hf": 0.38}, "Yb": {"effective_coordination_number": 4.84, "oxygen_bond_angstrom": 2.179, "share_of_its_oxygens_on_Si": 0.42, "share_of_its_oxygens_on_Hf": 0.69}}, "Si_O_Si_bridges": 42, "oxygens_on_one_Si": 13, "O_O_bonds": 0}, "structure_from_the_learned_potentials": {"cell_angstrom": [10.5, 10.5, 29.0], "elements": "O O O O O O O O O Si O O Si Si O Si Si Si O O O O O O O Si O O O O O Si O O O O O O O O O O Si Si Si O Si O O O Si O O O Si Si O O Si Si Si O Si O Si Si O O Si O Si Si O Hf O O O O O O O Hf Hf O O O Hf Hf O Hf O O O Hf Hf O Hf O O O Hf O O O O O O Hf O O O O Hf O O Hf O Hf Hf O O O O Hf O Hf O O O O O Hf O Hf Hf O Hf Hf O Hf O Hf O O O O O O Yb O O Sr O Yb O Yb O O Yb Sr O Yb Yb", "tags": "1001000100101011101011011101100011011110001100100000001011101111101100002221211212211121211222111111121212112122211111221221121112222212212221221111111111111111111", "positions_angstrom": [[0.732, 2.511, 9.843], [7.977, 2.748, 6.851], [0.426, 9.484, 7.433], [1.404, 8.322, 11.608], [2.584, 2.646, 5.723], [4.185, 0.449, 6.184], [9.515, 9.741, 5.246], [1.856, 6.059, 9.954], [2.039, 4.202, 7.75], [7.746, 1.691, 8.046], [9.886, 9.934, 11.99], [6.371, 1.012, 7.59], [1.86, 1.464, 9.487], [0.568, 9.525, 5.807], [4.952, 4.549, 10.856], [5.137, 4.466, 9.281], [1.874, 6.781, 11.415], [9.56, 9.828, 8.221], [7.112, 9.016, 10.002], [1.297, 8.131, 5.309], [8.244, 6.031, 10.257], [3.132, 1.93, 10.504], [8.597, 4.931, 5.609], [8.38, 8.05, 11.914], [7.618, 2.186, 9.587], [1.945, 0.613, 14.276], [0.085, 3.268, 6.221], [8.224, 5.673, 12.929], [6.085, 6.733, 12.101], [8.351, 9.051, 7.465], [9.152, 0.88, 8.051], [5.559, 10.349, 6.842], [5.156, 0.414, 9.941], [2.799, 3.804, 13.768], [2.138, 6.81, 7.485], [1.476, 10.484, 10.128], [9.553, 9.314, 9.727], [8.308, 2.827, 12.112], [5.791, 2.207, 11.484], [9.245, 4.48, 8.193], [2.243, 1.184, 7.876], [7.773, 6.522, 7.56], [7.734, 6.597, 11.693], [4.827, 7.835, 12.073], [9.147, 3.828, 6.685], [1.614, 5.299, 5.426], [4.726, 1.908, 10.234], [8.038, 7.598, 5.224], [1.598, 0.23, 5.474], [6.657, 4.666, 8.82], [1.607, 3.85, 6.231], [4.051, 5.562, 8.743], [10.165, 6.702, 6.589], [6.602, 9.758, 5.703], [7.396, 1.872, 11.17], [1.216, 6.734, 6.15], [1.574, 0.34, 12.728], [9.162, 3.923, 17.639], [5.616, 9.422, 9.635], [2.69, 1.112, 6.306], [8.992, 4.695, 16.152], [3.451, 6.866, 12.1], [8.497, 9.464, 11.011], [4.664, 8.546, 10.658], [0.915, 9.908, 11.522], [8.066, 5.465, 8.741], [4.858, 2.896, 8.936], [7.698, 0.333, 11.501], [8.619, 6.443, 6.188], [5.19, 9.317, 8.074], [2.451, 5.576, 8.498], [8.099, 9.102, 5.854], [5.534, 3.922, 21.959], [4.065, 7.423, 23.346], [2.769, 2.176, 23.721], [9.28, 3.357, 15.226], [5.211, 9.172, 23.772], [3.736, 5.312, 19.261], [8.922, 0.722, 16.3], [8.064, 3.924, 21.769], [6.452, 9.272, 15.892], [6.651, 5.672, 22.25], [1.4, 2.176, 22.246], [1.348, 2.085, 20.197], [9.53, 1.389, 18.838], [10.177, 5.782, 16.077], [1.401, 9.174, 22.244], [4.117, 3.14, 15.113], [10.462, 2.172, 23.773], [5.745, 8.839, 17.852], [4.324, 4.228, 16.775], [2.77, 9.177, 23.719], [2.768, 5.678, 23.72], [4.064, 0.422, 23.349], [8.03, 4.234, 19.531], [6.888, 5.822, 20.033], [2.601, 3.577, 19.493], [7.831, 8.124, 17.842], [4.682, 7.608, 19.028], [0.04, 8.723, 16.267], [1.869, 9.177, 16.9], [2.814, 7.424, 21.762], [7.122, 2.278, 20.016], [5.209, 5.672, 23.772], [1.487, 5.706, 20.099], [8.019, 5.675, 23.725], [6.606, 4.104, 18.152], [8.608, 9.269, 16.299], [0.284, 3.925, 21.96], [6.867, 9.081, 20.108], [0.285, 7.425, 21.959], [10.463, 9.174, 23.772], [9.315, 7.424, 23.352], [6.568, 0.249, 18.187], [1.194, 0.397, 17.698], [5.223, 5.558, 17.991], [0.933, 1.485, 15.179], [8.402, 7.656, 19.733], [4.063, 3.922, 23.35], [8.065, 0.424, 21.767], [3.978, 9.564, 17.064], [8.021, 2.176, 23.727], [8.066, 7.423, 21.767], [0.639, 0.304, 19.609], [1.937, 7.348, 17.83], [6.652, 2.174, 22.252], [1.714, 9.09, 20.019], [3.975, 2.351, 19.058], [1.07, 5.801, 12.374], [2.814, 0.424, 21.763], [5.536, 0.424, 21.96], [9.317, 0.423, 23.35], [0.286, 0.424, 21.956], [1.4, 5.676, 22.246], [2.826, 7.244, 19.675], [5.211, 2.173, 23.776], [6.652, 9.174, 22.249], [7.915, 0.412, 19.647], [5.538, 7.423, 21.958], [9.314, 3.923, 23.353], [8.02, 9.176, 23.724], [10.272, 2.013, 16.781], [2.812, 3.924, 21.765], [10.462, 5.674, 23.774], [1.348, 3.614, 17.897], [5.5, 4.118, 14.02], [8.39, 8.169, 14.719], [3.417, 1.292, 14.306], [4.675, 10.215, 15.112], [5.343, 1.677, 15.882], [5.518, 7.013, 16.668], [10.385, 7.311, 13.951], [7.591, 5.291, 15.612], [0.541, 5.579, 18.033], [9.343, 5.907, 19.327], [4.113, 4.853, 12.601], [9.485, 9.424, 19.74], [2.318, 9.637, 14.966], [5.65, 2.186, 17.94], [0.429, 3.36, 11.95], [5.019, 8.547, 13.517], [6.582, 7.235, 14.826], [7.608, 3.856, 13.812]]}, "structure_after_r2SCAN": {"cell_angstrom": [10.5, 10.5, 29.0], "elements": "O O O O O O O O O Si O O Si Si O Si Si Si O O O O O O O Si O O O O O Si O O O O O O O O O O Si Si Si O Si O O O Si O O O Si Si O O Si Si Si O Si O Si Si O O Si O Si Si O Hf O O O O O O O Hf Hf O O O Hf Hf O Hf O O O Hf Hf O Hf O O O Hf O O O O O O Hf O O O O Hf O O Hf O Hf Hf O O O O Hf O Hf O O O O O Hf O Hf Hf O Hf Hf O Hf O Hf O O O O O O Yb O O Sr O Yb O Yb O O Yb Sr O Yb Yb", "tags": "1001000100101011101011011101100011011110001100100000001011101111101100002221211212211121211222111111121212112122211111221221121112222212212221221111111111111111111", "positions_angstrom": [[0.751, 2.318, 10.053], [7.977, 2.748, 6.851], [0.426, 9.484, 7.433], [1.23, 8.162, 11.556], [2.584, 2.646, 5.723], [4.185, 0.449, 6.184], [9.515, 9.741, 5.246], [1.762, 5.979, 9.912], [2.039, 4.202, 7.75], [7.746, 1.691, 8.046], [9.904, 10.007, 11.927], [6.371, 1.012, 7.59], [1.888, 1.36, 9.512], [0.568, 9.525, 5.807], [4.901, 4.543, 10.918], [5.14, 4.484, 9.335], [1.85, 6.696, 11.349], [9.56, 9.828, 8.221], [7.1, 8.903, 10.038], [1.297, 8.131, 5.309], [8.314, 6.03, 10.225], [3.195, 1.797, 10.514], [8.597, 4.931, 5.609], [8.522, 7.969, 11.886], [7.608, 2.152, 9.593], [1.791, 0.302, 14.166], [0.085, 3.268, 6.221], [7.976, 5.552, 12.841], [6.108, 6.836, 11.859], [8.351, 9.051, 7.465], [9.152, 0.88, 8.051], [5.559, 10.349, 6.842], [5.352, 0.445, 9.94], [2.476, 3.396, 13.744], [2.138, 6.81, 7.485], [1.558, 10.306, 10.015], [9.551, 9.283, 9.717], [8.314, 2.689, 12.096], [5.825, 2.202, 11.536], [9.245, 4.48, 8.193], [2.243, 1.184, 7.876], [7.773, 6.522, 7.56], [7.72, 6.588, 11.617], [4.767, 7.76, 11.916], [9.147, 3.828, 6.685], [1.614, 5.299, 5.426], [4.778, 1.891, 10.238], [8.038, 7.598, 5.224], [1.598, 0.23, 5.474], [6.657, 4.666, 8.82], [1.607, 3.85, 6.231], [4.051, 5.562, 8.743], [10.165, 6.702, 6.589], [6.602, 9.758, 5.703], [7.4, 1.765, 11.147], [1.216, 6.734, 6.15], [1.708, 0.16, 12.557], [9.034, 3.586, 17.329], [5.637, 9.411, 9.626], [2.69, 1.112, 6.306], [8.809, 4.339, 15.828], [3.443, 6.769, 11.903], [8.508, 9.4, 11.01], [4.567, 8.631, 10.598], [0.91, 9.787, 11.393], [8.066, 5.465, 8.741], [4.869, 2.911, 8.974], [7.642, 0.226, 11.526], [8.619, 6.443, 6.188], [5.19, 9.317, 8.074], [2.451, 5.576, 8.498], [8.099, 9.102, 5.854], [5.335, 3.565, 21.576], [3.865, 7.066, 22.964], [2.569, 1.819, 23.338], [9.069, 3.012, 14.906], [5.012, 8.815, 23.389], [3.623, 4.965, 19.112], [8.726, 0.383, 16.087], [7.864, 3.567, 21.386], [6.302, 8.916, 15.686], [6.451, 5.315, 21.867], [1.201, 1.819, 21.864], [1.208, 1.761, 19.84], [9.37, 1.099, 18.579], [9.994, 5.429, 15.748], [1.202, 8.817, 21.861], [3.949, 2.945, 14.984], [10.263, 1.815, 23.39], [5.571, 8.484, 17.611], [4.16, 3.872, 16.716], [2.57, 8.82, 23.336], [2.568, 5.322, 23.337], [3.865, 0.066, 22.966], [7.891, 3.876, 19.19], [6.651, 5.431, 19.659], [2.488, 3.218, 19.115], [7.669, 7.773, 17.571], [4.511, 7.268, 18.786], [-0.148, 8.38, 16.146], [1.709, 8.831, 16.692], [2.615, 7.067, 21.379], [6.935, 1.92, 19.671], [5.01, 5.315, 23.389], [1.29, 5.355, 19.735], [7.819, 5.318, 23.343], [6.506, 3.741, 17.827], [8.422, 8.926, 16.066], [0.085, 3.568, 21.577], [6.715, 8.731, 19.761], [0.086, 7.068, 21.576], [10.263, 8.817, 23.389], [9.116, 7.067, 22.969], [6.392, -0.086, 17.873], [1.027, 0.11, 17.36], [5.147, 5.246, 17.889], [0.598, 1.168, 14.816], [8.301, 7.358, 19.404], [3.864, 3.565, 22.967], [7.865, 0.067, 21.384], [3.832, 9.246, 16.806], [7.821, 1.819, 23.344], [7.866, 7.066, 21.385], [0.484, -0.005, 19.25], [1.823, 6.937, 17.477], [6.452, 1.818, 21.869], [1.536, 8.747, 19.599], [3.832, 1.939, 18.775], [1.309, 5.603, 12.394], [2.615, 0.068, 21.38], [5.337, 0.068, 21.577], [9.118, 0.066, 22.968], [0.086, 0.067, 21.573], [1.2, 5.319, 21.863], [2.652, 6.858, 19.327], [5.012, 1.816, 23.394], [6.453, 8.817, 21.866], [7.753, 0.085, 19.294], [5.339, 7.066, 21.576], [9.115, 3.566, 22.97], [7.82, 8.82, 23.342], [10.048, 1.698, 16.468], [2.612, 3.568, 21.382], [10.262, 5.318, 23.391], [1.219, 3.293, 17.551], [5.059, 4.185, 13.846], [8.225, 7.782, 14.542], [3.196, 1.023, 14.51], [4.635, 9.985, 14.924], [5.392, 1.564, 15.489], [5.412, 6.64, 16.502], [10.312, 7.061, 13.831], [7.373, 4.925, 15.385], [0.37, 5.23, 17.694], [9.145, 5.568, 19.017], [3.496, 4.592, 12.406], [9.334, 9.102, 19.398], [2.045, 9.283, 14.768], [5.51, 1.872, 17.63], [0.281, 2.739, 12.357], [4.871, 8.385, 13.41], [6.394, 6.877, 14.601], [7.171, 3.698, 13.531]]}, "run_times": ["melt and quench of 2 cells with the learned potential PET-MAD, 64 runs (163 atoms): 2,283 to 5,986 s each on 4 vCPUs (AMD EPYC, Intel Xeon).", "r²SCAN relaxation in VASP, 127 runs (163 atoms): 1,312 to 5,011 s each on 16 vCPUs (AMD EPYC, Intel Xeon).", "HSE06 single point in VASP, 4 runs (163 atoms): 970 to 1,998 s each on 16 vCPUs (AMD EPYC)."]}